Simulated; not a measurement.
{"formula": "Ca5In", "space_group": "C2/m", "property": "electric field gradients and quadrupole couplings", "method": {"name": "r²SCAN", "program": "dft", "known_error": "These runs use the DFT code's usual PAW data, as the ground state did."}, "notes": ["The gradients are for atoms at rest. Vzz is the tensor's principal value of largest size. A coupling is the size of eQVzz/h, for the isotope's tabulated quadrupole moment Q (Stone, IAEA, INDC(NDS)-0833, 2021). A site's number counts its element's sites in the structure's order.", "Spin–orbit coupling is left out, which can move the gradients at and beside In. In our tests it moved some heavy elements' by next to nothing, and Bi's in Bi₂Se₃ by over half.", "The gradients are those of the magnetic state, whose order, uneven filling of the orbitals or slight distortion can give a site a gradient or an asymmetry that the structure's symmetry forbids. Where it makes a site's atoms differ, the largest is given. An NQR line leaves out the hyperfine field of that order, which would split it."], "caution": "Some of these results are doubtful; see the notes after them.", "structure": {"cell": {"a": 13.344, "b": 4, "c": 9.243, "beta": 112.3}, "sites": [["Ca", "2a", 0, 0, 0], ["Ca", "4i", 0.3328, 0, 0.2109], ["Ca", "4i", 0.3627, 0, 0.6348], ["In", "2c", 0, 0, 0.5]], "relaxed_in": "r²SCAN", "starting_structure": "a calculated one from the Alexandria database"}, "values": {"sites": {"Ca1": {"Vzz_1e21_V_per_m2": 0.94, "asymmetry": 0.83, "isotope": "43Ca", "quadrupole_coupling_size_MHz": 0.929, "highest_NQR_line_MHz": 0.184}, "Ca2": {"Vzz_1e21_V_per_m2": 0.69, "asymmetry": 0.93, "isotope": "43Ca", "quadrupole_coupling_size_MHz": 0.684, "highest_NQR_line_MHz": 0.133}, "Ca3": {"Vzz_1e21_V_per_m2": 2.0, "asymmetry": 0.11, "isotope": "43Ca", "quadrupole_coupling_size_MHz": 1.98, "highest_NQR_line_MHz": 0.423}, "In": {"Vzz_1e21_V_per_m2": 5.01, "asymmetry": 0.7, "Vzz_axis": "along b", "isotope": "115In", "quadrupole_coupling_size_MHz": 93.6, "highest_NQR_line_MHz": 15.0}}}, "ground_state": {"method": "r²SCAN", "program": "dft", "energy_above_hull_meV_per_atom": 68, "magnetic_order": "antiferromagnetic", "kind_of_order_is_decided_in_this_method": false}, "notes_on_the_results": {"notes": ["At In, a coarser mesh of k-points changes the gradient by 12%.", "By Löwdin's projections in the DFT code, In's p orbital along the axis of Vzz holds 0.82 electrons, and the two across it 1.03 each on average. These counts move charge from anions to cations, so they compare only between sites with like neighbours, and to about 0.03 electron. In our tests such counts followed large changes of a gradient, but not always those of about 10%.", "At Ca1, Ca2 and Ca3, a coarser mesh of k-points may change the gradient by up to a quarter, or by 0.04 × 10²¹ V/m² where it is small.", "Where the asymmetry is near 1, Vzz's sign and axis say little.", "The remaining notes are on the crystal's structure and ground state.", "Another structure of this formula, one from Alexandria in space group P4/mmm, lies 9 meV per atom below the crystal.", "Only some starts reach its moments, and DFT often gives such a metal moments that the real one lacks, so this one's may not be real."]}, "run_times": {"this_property": ["r²SCAN single point with electric field gradients (12 atoms, 480 k-points, spin-polarised): 2.8 min on 16 vCPUs (Intel Xeon).", "r²SCAN single point with electric field gradients on a coarser k-mesh as a check (12 atoms, 225 k-points, spin-polarised): 86 s on 16 vCPUs (Intel Xeon).", "r²SCAN single point, 2 runs (12 atoms, 216 k-points, spin-polarised): 3.2 to 5.0 min each on 16 vCPUs (AMD EPYC).", "Together these used 3.3 vCPU-hours."]}}